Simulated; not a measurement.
{"formula": "Cs2NaC6N9", "space_group": "P6_3/m", "property": "surface energy and band edges", "of": {"face": "(1 0 -1 1)", "terminations": ["Cs (out of CsN), with half a plane of N at 0.75 Å and Cs at 0.94 Å beneath it as cut", "half a plane of N, with C at 0.34 Å, N (out of CsN) at 0.68 Å and N at 0.87 Å beneath it as cut"]}, "method": {"name": "r²SCAN on a slab", "program": "dft"}, "notes": ["The cut isn't flat, but goes round some atoms.", "The cut breaks 17.9 Cs–N (3.25 to 3.78 Å), 5.4 Cs–C (3.64 Å) and 2.7 Na–N (2.47 Å) bonds per nm², for the two new faces together.", "The slab's two sides differ, so its energy and stress are their means, and any pair of numbers is in the order of the terminations.", "The slab is bare and stoichiometric. A learned potential (PET-OMat) chose its cut.", "The remaining notes are on the crystal's structure and ground state.", "The gap in r²SCAN is typically 20 to 30% too narrow, by our tests."], "caution": "Some of these results are doubtful; see the notes after them.", "structure": {"cell": {"a": 7.01, "c": 14.721}, "sites": [["Cs", "4f", "1/3", "2/3", 0.0716], ["Na", "2b", 0, 0, 0], ["C", "12i", 0.1442, 0.3403, 0.6726], ["N", "6h", 0.357, 0.2907, 0.25], ["N", "12i", 0.13, 0.8025, 0.5984]], "relaxed_in": "r²SCAN", "starting_structure": "a calculated one from the Materials Project", "slab": {"atoms": 108, "thickness_A": 16.8, "surface_cell": {"a": 7.01, "b": 16.3, "gamma": 77.6}}}, "values": {"mean_surface_energy_J_per_m2": null, "ionisation_energy_eV": null, "electron_affinity_eV": null}, "ground_state": {"method": "r²SCAN", "program": "dft", "energy_above_hull_meV_per_atom": 118, "magnetic_order": "none"}, "notes_on_the_results": {"notes": ["As cut, the slab has an electric field inside, from a polar cut or from charge that passes between its sides, and it wasn't relaxed. Another termination of this face needn't have one. Such a field tilts a slab's levels, and makes its energy depend on its thickness. So its figures are unreliable, and none is given as a value."], "on_the_method": {"known_error": "None applies, since it gives no value."}}, "run_times": {"this_property": ["The learned potential PET-OMat, first guess at the structure, which DFT may not use (36 atoms): 16 s on 4 vCPUs (AMD EPYC).", "The learned potential PET-OMat, screening and relaxations of candidate slabs, 6 runs: from 11 s (at most 128 atoms) to 21 min (at most 200 atoms, 6 faces) on 16 vCPUs (AMD EPYC), summing to 63 min.", "r²SCAN relaxation in a fixed cell, 10 runs (cell with vacuum): from 36 s (108 atoms, 6 k-points, 4 steps) to 4.5 min (288 atoms, 2 k-points, 8 steps) on 16 vCPUs (AMD EPYC), summing to 23 min.", "r²SCAN single point, 22 runs: from 11 s (72 atoms, 2 k-points, cell with vacuum) to 16 min (108 atoms, 32 k-points, cell with vacuum) on 16 vCPUs, summing to 59 min.", "r²SCAN single point, 3 runs (36 atoms): from 41 s (24 k-points) to 50 s (30 k-points) on 4 vCPUs (Intel Xeon), summing to 2.3 min.", "r²SCAN single point with band energies, 5 runs (cell with vacuum): from 48 s (108 atoms, 6 k-points, bands at 14 k-points) to 11 min (288 atoms, 4 k-points, bands at 9 k-points) on 16 vCPUs, summing to 25 min.", "r²SCAN single point with band energies (36 atoms, 18 k-points, bands at 1 k-point): 23 s on 4 vCPUs (Intel Xeon).", "HSE06 single point, 6 runs: from 22 s (36 atoms, 18 k-points) to 12 min (180 atoms, 1 k-point, cell with vacuum) on 16 vCPUs, summing to 18 min.", "Together these used 50 vCPU-hours.", "These runs were for 7 cuts of its faces together."]}}